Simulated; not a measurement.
{"formula": "Ba2YSbO6", "space_group": "Fm-3m", "property": "point defect", "of": {"defect": "Si on Sb's site"}, "method": {"name": "r²SCAN supercell at one k-point, searched from several starting structures in PBEsol, relaxed in VASP, given its energies by single points in our DFT code, corrected for its size, and set against HSE06's band edges", "program": "VASP 6.6.1 for the supercells' structures, with our DFT code for their energies, our DFT code for the band edges and the permittivity, and pydefect 0.10.1 for the correction", "known_error": "Twenty-four acceptors' levels were 0.26 eV from measured ones on average, and mostly too deep, and localised holes were up to 0.8 eV too deep; formation energies were 0.5 eV off for Schottky and Frenkel pairs, nearly all in halides, and a like calculation of neutral oxygen vacancies was 0.8 eV off. All those tests but the oxygen vacancies' had VASP's energies for the supercells, and not our DFT code's. The cells weren't relaxed again in our DFT code, which would usually change the energies only slightly. A capture's relaxation and emission peak are more sensitive to that."}, "notes": ["Each charge's spin was chosen in PBEsol, at a k-point that splits degenerate levels, so a higher one may be the true one. Only the nearest neighbours are listed, so longer bonds may be left out. HSE06 often makes so wide a gap too narrow, by a few tenths of an eV or, in the widest, by over 2 eV, so levels may lie further from one edge or both than is given, and one just inside the true gap may be missed. The edges' error also passes into the formation energies of charged states, and of those with a shallow or localised carrier.", "The remaining notes are on the crystal's structure and ground state.", "The gap in r²SCAN is typically 20 to 30% too narrow, by our tests."], "caution": "Some of these results are doubtful; see the notes after them.", "values": {"host_band_gap_eV": 5.72, "stable_charges": [0, -1], "further_charges_may_be_stable": true, "transition_levels": [{"charges": "0/-1", "above_valence_band_eV": 1.43, "below_conduction_band_eV": 4.29, "kind": "hole localised at the defect"}], "formation_energy_with_fermi_level_at_valence_band_top_eV": {"0": 2.94, "-1": 4.37}, "formation_energy_with_fermi_level_in_mid_gap_eV": 1.51, "growth_for_these_energies": {"favours_the_defect": "most", "chemical_potentials_from_elements_at_0_K_eV": {"Si": -7.69, "Sb": -4.14}, "in_equilibrium_with": ["O₂ gas at 1000 K and 1 bar", "solid Y₂O₃ from the Materials Project", "solid Ba₂SiO₄ from the Materials Project"]}, "unpaired_electrons": {"0": 1, "-1": 0}, "capture_of_a_carrier": {"charge_before": 0, "captures": "electron", "zero_phonon_line_eV": 4.29, "relaxation_energy_eV": 1.2, "mean_phonon_energy_meV": 60, "huang_rhys_factor": 20.1, "classical_barrier_to_nonradiative_capture_eV": 2.0, "emission_peak_if_radiative_eV": 3.09, "emission_width_at_300_K_eV": 0.7}}, "structure": {"cell": {"a": 8.434}, "sites": [["Ba", "8c", 0.25, 0.25, 0.25], ["Y", "4a", 0, 0, 0], ["Sb", "4b", 0.5, 0.5, 0.5], ["O", "24e", 0.2639, 0, 0]], "relaxed_in": "r²SCAN", "starting_structure": "a calculated one from the Materials Project"}, "ground_state": {"method": "r²SCAN", "program": "our DFT code", "energy_above_hull_meV_per_atom": 0, "magnetic_order": "none"}, "notes_on_the_results": {"notes": ["Charges from +3 to −1 were calculated, in a supercell of 60 atoms whose images lie 10.3 Å apart. There, at one mean-value k-point, away from Γ, VASP relaxed 15 defect structures with PBEsol, and then, with r²SCAN, the best at each charge that the defect held. A relaxation stops, often at its first step in the second functional, once it is predicted to gain under 4 meV more in the first or 8 meV in the second, and that gain is counted. One that runs out of steps may have up to 50 meV left. The size correction (after Kumagai and Oba) uses a static permittivity of 22.", "Aligned by the mean electrostatic potential, HSE06's valence-band top lies 0.79 eV below r²SCAN's, and its conduction-band bottom 0.27 eV above r²SCAN's, whose gap is 4.67 eV with the supercell's settings. These values leave out spin–orbit coupling, which hardly changes the ground state's gap. Unless it is said below, a deep level stays put while those edges move, so its depth changes by that edge's shift.", "The formation energies and levels are from single points in our DFT code with r²SCAN, at the same k-point, on the structures that VASP relaxed: the perfect cell's and the defect's at charges of +3, +2, +1, 0 and −1, and also as the trapped hole distorts it. The elements' energies are our DFT code's too, as the chemical potentials are. The structures, the spins, the orbitals that decide which states count and the relaxation that follows a capture are VASP's. So are r²SCAN's own gap and band edges above, and the energy by which the perfect crystal traps a carrier, which therefore compares only roughly with the energies here.", "At the level (0/−1) the hole is localised on a pair of O that were 2.64 Å apart. Its energy is taken from the orbital that it empties, in the distorted cell with that orbital filled, since r²SCAN would spread it out, and moves with the valence-band top from r²SCAN to HSE06.", "At a charge of −1, it has 6 O at 1.87 Å, where Sb had 6 O at 1.99 Å. At a charge of +1, with two unpaired electrons and 86% of the atoms' spin on six O, it has 6 O at 1.82 Å, where Sb had 6 O at 1.99 Å. At a charge of +2, with one unpaired electron and 63% of the atoms' spin on two O, it has 6 O at 1.79 Å, where Sb had 6 O at 1.99 Å. At a charge of 0 the defect has the localised hole. It is shared by two O, which close from 2.64 to 2.34 Å and hold 42% of its orbital each.", "At a charge of 0 the defect can capture an electron from the conduction-band bottom, which frees 4.29 eV. The atoms then move, by 2.6 amu^½ Å in mass-weighted distance, and give 1.20 eV to phonons, so the emission peaks at 3.09 eV. Of that relaxation, 0.41 eV is the correction for the cell's size, mostly for the ions' polarisation beyond it. The motion and its forces are only those within the cell. By the forces that set off that motion, the phonons' mean energy is 60 meV, and so the Huang–Rhys factor is 20. That makes the band 0.63 eV wide at half its height in the cold, and 0.70 eV at 300 K. The two states' parabolas cross 2.0 eV up, which is the classical barrier to capture without light. Any error in HSE06's gap passes into these energies. Stiff modes rule the phonons' mean energy, so the Huang–Rhys factor is a lower bound. The electron is taken from its band's edge, though by this method it first traps itself in this crystal, by 0.74 eV, which would lower the zero-phonon line by as much. In our tests in GaN, this method's emission peaks were 0.15 to 0.9 eV too low.", "At a charge of +2 the last hole lies on the host, is repelled by the defect, and is bound by less than the valence-band top moves from r²SCAN to HSE06, so that charge isn't counted. At a charge of +1, but for the move of the valence-band top to HSE06's, holes are bound hardly more deeply than in the perfect crystal, if at all, and may lie on the host. So that charge isn't counted. By this method a hole also traps itself in the perfect crystal, by 0.37 eV, so no more than the rest of its depth binds it to the defect. Whether a charge more positive than 0 is stable isn't known, since that turns on an energy that this method can't give.", "These numbers aren't settled, and are only for information. With the Fermi level at the valence-band top, the formation energy came out at 2.59 eV at a charge of +3, 1.32 eV at +2 and 1.94 eV at +1. Counted from the valence-band top, the runs put the level (+2/+1) at 0.61 eV and the level (+1/0) at 1.01 eV.", "O₂ is taken as no richer than at 1000 K and 1 bar, and all else is at 0 K. With the Fermi level less than 1.35 eV below the conduction-band bottom its energy is below zero, so it would form until it had pushed the Fermi level back."]}, "run_times": {"this_property": ["Our DFT code, HSE06 single point with band energies (10 atoms, 4×4×4 k-mesh, bands at 1 k-point): 16 s on 16 vCPUs (AMD EPYC).", "Our DFT code, r²SCAN single point with band energies, 2 runs (10 atoms, 5×5×5 k-mesh): 8 s (bands at 4 k-points) and 17 s (bands at 16 k-points) on 4 vCPUs (Intel Xeon).", "Our DFT code, r²SCAN DFPT Γ-point phonons, permittivity and Born charges with their ground state (10 atoms, 4×4×4 k-mesh, further k-points of its own for the field's response): 40 s on 4 vCPUs (AMD EPYC).", "pydefect, finite-size charge corrections, 25 runs: 2 to 4 s each on 4 vCPUs (AMD EPYC), summing to 55 s.", "Our DFT code, r²SCAN single point, 7 runs (60 atoms, 1 k-point): from 6 s to 73 s (spin-polarised, charged cell) on 4 vCPUs (Intel Xeon), summing to 5.5 min.", "Its runs, timed or not, include those on the perfect crystal, and any on an element, but not those behind its hull of competing phases."]}}